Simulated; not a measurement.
{"material": "amorphous Mg₀.₅Ta₀.₅O₁.₂₇N₀.₃₂ on 4H-SiC", "family": "amorphous insulators on GaN and silicon carbide", "design": {"channel": "4H-SiC", "host": "Mg", "guest": "Ta", "share": 0.5, "nitrogen": 0.2}, "what": "one periodic stack of amorphous Mg₀.₅Ta₀.₅O₁.₂₇N₀.₃₂ and 4H-SiC(0001), with two interfaces", "formula": "Mg20Ta20C120H24N14O61Si120", "method": "Quenched from the melt with the learned potential PET-MAD, and partly relaxed in r²SCAN with the channel's inner planes held. The barriers use this stack's line-up, HSE06 edges for the channel, and dielectric-dependent PBE0 edges for the vibrating glass. The channel is two mirrored halves, whose backs are capped with hydrogen and face each other across a gap.", "check_against_measurements": {"summary": "Barriers for holes were compared with 18 photoemission values from three groups, mostly of simple oxides on GaN. A change of insulator within one group's values was 0.63 eV off, against 1.03 eV for predicting no change, but among the metal oxides alone it was hardly better than predicting no change. Barriers for electrons failed the same check (1.6 eV off, no better than no change), and oxynitrides, the interface's own dipole and the other properties are unchecked.", "properties": {"barrier for holes": {"bar": "missed, with an error in a change of 0.63 eV, where 0.5 was allowed and predicting no change gives 1.03", "least_change_taken_as_resolved": "0.65 eV"}}, "failed": {"barrier for electrons": "an error in a change of 1.63 eV, against a bar of 0.50 and 1.60 for predicting no change"}}, "known_limit": "Against 12 measured cases on GaN and SiC, ten of this method's conduction edges were within about 0.8 eV, as often high as low. MgO's was about 3 eV too low, and that of an oxide of Al and Ti 1.5 eV too high. So a change in the barrier for electrons between insulators was no better than predicting none.", "caveats": ["By our own rule, a cell is partly crystallised if its cations' strongest Bragg peak is over half a perfect crystal's. Glassy ones have 0.15 to 0.4 of it, and some lie between.", "The hybrid's gaps of these glasses can miss those of real films by about 2 eV either way. Silica's is 9.9 eV against a measured 8.9 (Afanas'ev and Stesmans, 2000), and MgO's barriers on GaN are 2.3 eV for holes and 0.1 for electrons, against a measured 1.2 and 2.8 (Supardan and colleagues, 2019)."], "why_null": "On GaN, this method put the conduction edge about 3 eV too low for MgO, and 1.5 eV too high for an oxide of Al and Ti, so it gives no barrier for electrons for insulators like those.", "quench_ps": 13.8, "partly_crystallised": false, "strongest_bragg_peak_of_the_cations": 0.283, "barriers_ev": {"electrons": null, "holes": 1.604}, "r2scan_gap_at_one_k_point_ev": 2.314, "largest_force_left_ev_angstrom": 0.059, "structure_from_learned_potential": {"lattice_angstrom": [[9.228, 5.328, 0.0], [-9.228, 5.328, 0.0], [0.0, 0.0, 45.892]], "sites_fractional": [["Si", 0.0003, 0.5045, 0.5967], ["Si", 0.1696, 0.8368, 0.5973], ["Si", 0.0043, 0.0047, 0.5973], ["Si", 0.1664, 0.3336, 0.5974], ["Si", 0.3342, 0.6684, 0.5988], ["Si", 0.3332, 0.1668, 0.5973], ["Si", 0.5008, 0.5025, 0.5969], ["Si", 0.668, 0.8389, 0.5982], ["Si", 0.5028, 0.0014, 0.5972], ["Si", 0.6707, 0.3366, 0.5972], ["Si", 0.8358, 0.6714, 0.5971], ["Si", 0.8377, 0.1726, 0.597], ["C", 0.1676, 0.6692, 0.5837], ["C", 0.3364, 0.0021, 0.5834], ["C", 0.1688, 0.1686, 0.5831], ["C", 0.3337, 0.5008, 0.5842], ["C", 0.5017, 0.8353, 0.5837], ["C", 0.5016, 0.3348, 0.5843], ["C", 0.668, 0.6707, 0.5844], ["C", 0.8367, 0.0044, 0.5841], ["C", 0.6693, 0.1689, 0.5836], ["C", 0.8337, 0.5038, 0.5831], ["C", 0.0023, 0.8373, 0.5835], ["C", 0.0019, 0.338, 0.5834], ["Si", 0.1669, 0.6672, 0.5426], ["Si", 0.3338, 1.0, 0.5424], ["Si", 0.1669, 0.1668, 0.5422], ["Si", 0.3332, 0.5002, 0.5427], ["Si", 0.5002, 0.8336, 0.5427], ["Si", 0.5001, 0.3334, 0.5426], ["Si", 0.6668, 0.6676, 0.5426], ["Si", 0.8338, 0.0008, 0.5426], ["Si", 0.6671, 0.1668, 0.5424], ["Si", 0.8333, 0.5007, 0.5422], ["Si", 0.0004, 0.834, 0.5423], ["Si", 0.0003, 0.3342, 0.5423], ["C", 0.1667, 0.5, 0.5287], ["C", 0.3333, 0.8333, 0.5287], ["C", 0.1667, 1.0, 0.5287], ["C", 0.3333, 0.3333, 0.5287], ["C", 0.5, 0.6667, 0.5287], ["C", 0.5, 0.1667, 0.5287], ["C", 0.6667, 0.5, 0.5287], ["C", 0.8333, 0.8333, 0.5287], ["C", 0.6667, 1.0, 0.5287], ["C", 0.8333, 0.3333, 0.5287], ["C", 0.0, 0.6667, 0.5287], ["C", 0.0, 0.1667, 0.5287], ["Si", 0.1667, 0.5, 0.4874], ["Si", 0.3333, 0.8333, 0.4874], ["Si", 0.1667, 1.0, 0.4874], ["Si", 0.3333, 0.3333, 0.4874], ["Si", 0.5, 0.6667, 0.4874], ["Si", 0.5, 0.1667, 0.4874], ["Si", 0.6667, 0.5, 0.4874], ["Si", 0.8333, 0.8333, 0.4874], ["Si", 0.6667, 1.0, 0.4874], ["Si", 0.8333, 0.3333, 0.4874], ["Si", 0.0, 0.6667, 0.4874], ["Si", 0.0, 0.1667, 0.4874], ["C", 0.1667, 0.6667, 0.4737], ["C", 0.3333, 0.0, 0.4737], ["C", 0.1667, 0.1667, 0.4737], ["C", 0.3333, 0.5, 0.4737], ["C", 0.5, 0.8333, 0.4737], ["C", 0.5, 0.3333, 0.4737], ["C", 0.6667, 0.6667, 0.4737], ["C", 0.8333, 0.0, 0.4737], ["C", 0.6667, 0.1667, 0.4737], ["C", 0.8333, 0.5, 0.4737], ["C", 0.0, 0.8333, 0.4737], ["C", 0.0, 0.3333, 0.4737], ["Si", 0.1667, 0.6667, 0.4325], ["Si", 0.3333, 0.0, 0.4325], ["Si", 0.1667, 0.1667, 0.4325], ["Si", 0.3333, 0.5, 0.4325], ["Si", 0.5, 0.8333, 0.4325], ["Si", 0.5, 0.3333, 0.4325], ["Si", 0.6667, 0.6667, 0.4325], ["Si", 0.8333, 0.0, 0.4325], ["Si", 0.6667, 0.1667, 0.4325], ["Si", 0.8333, 0.5, 0.4325], ["Si", 0.0, 0.8333, 0.4325], ["Si", 0.0, 0.3333, 0.4325], ["C", 1.0, 0.5, 0.419], ["C", 0.1667, 0.8333, 0.419], ["C", 0.0, 0.0, 0.419], ["C", 0.1667, 0.3333, 0.419], ["C", 0.3333, 0.6667, 0.419], ["C", 0.3333, 0.1667, 0.419], ["C", 0.5, 0.5, 0.419], ["C", 0.6667, 0.8333, 0.419], ["C", 0.5, 1.0, 0.419], ["C", 0.6667, 0.3333, 0.419], ["C", 0.8333, 0.6667, 0.419], ["C", 0.8333, 0.1667, 0.419], ["Si", 1.0, 0.5, 0.3777], ["Si", 0.1667, 0.8333, 0.3777], ["Si", 0.0, 0.0, 0.3777], ["Si", 0.1667, 0.3333, 0.3777], ["Si", 0.3333, 0.6667, 0.3777], ["Si", 0.3333, 0.1667, 0.3777], ["Si", 0.5, 0.5, 0.3777], ["Si", 0.6667, 0.8333, 0.3777], ["Si", 0.5, 1.0, 0.3777], ["Si", 0.6667, 0.3333, 0.3777], ["Si", 0.8333, 0.6667, 0.3777], ["Si", 0.8333, 0.1667, 0.3777], ["C", 0.1667, 0.6667, 0.3639], ["C", 0.3333, 0.0, 0.3639], ["C", 0.1667, 0.1667, 0.3639], ["C", 0.3333, 0.5, 0.3639], ["C", 0.5, 0.8333, 0.3639], ["C", 0.5, 0.3333, 0.3639], ["C", 0.6667, 0.6667, 0.3639], ["C", 0.8333, 0.0, 0.3639], ["C", 0.6667, 0.1667, 0.3639], ["C", 0.8333, 0.5, 0.3639], ["C", 0.0, 0.8333, 0.3639], ["C", 0.0, 0.3333, 0.3639], ["H", 0.1667, 0.6667, 0.3406], ["H", 0.3333, 0.0, 0.3406], ["H", 0.1667, 0.1667, 0.3406], ["H", 0.3333, 0.5, 0.3406], ["H", 0.5, 0.8333, 0.3406], ["H", 0.5, 0.3333, 0.3406], ["H", 0.6667, 0.6667, 0.3406], ["H", 0.8333, 0.0, 0.3406], ["H", 0.6667, 0.1667, 0.3406], ["H", 0.8333, 0.5, 0.3406], ["H", 0.0, 0.8333, 0.3406], ["H", 0.0, 0.3333, 0.3406], ["Si", 0.9996, 0.5065, 0.9986], ["Si", 0.1654, 0.8359, 0.0005], ["Si", 0.9984, 0.0039, 0.9993], ["Si", 0.1693, 0.3359, 0.999], ["Si", 0.3337, 0.6688, 0.9977], ["Si", 0.3369, 0.1694, 0.9999], ["Si", 0.4995, 0.5006, 0.001], ["Si", 0.6655, 0.83, 0.9996], ["Si", 0.5011, 0.0006, 0.0014], ["Si", 0.6644, 0.3301, 0.0002], ["Si", 0.8328, 0.67, 0.0022], ["Si", 0.8343, 0.1668, 0.9998], ["C", 0.1675, 0.669, 0.0129], ["C", 0.3336, 0.0015, 0.0135], ["C", 0.1682, 0.1687, 0.0128], ["C", 0.3325, 0.5022, 0.0132], ["C", 0.5, 0.8325, 0.0131], ["C", 0.5008, 0.334, 0.0142], ["C", 0.6655, 0.667, 0.0147], ["C", 0.8308, 0.9992, 0.0133], ["C", 0.6683, 0.1667, 0.0142], ["C", 0.8315, 0.5002, 0.0134], ["C", 0.0002, 0.8377, 0.014], ["C", 0.0013, 0.3368, 0.0122], ["Si", 0.167, 0.6667, 0.0544], ["Si", 0.3331, 0.0003, 0.0549], ["Si", 0.1671, 0.1672, 0.0545], ["Si", 0.3327, 0.5004, 0.0545], ["Si", 0.4999, 0.8327, 0.0546], ["Si", 0.5002, 0.3334, 0.0551], ["Si", 0.6663, 0.6669, 0.0554], ["Si", 0.8326, 0.9997, 0.0547], ["Si", 0.6673, 0.1666, 0.0551], ["Si", 0.833, 0.4997, 0.0548], ["Si", 0.0002, 0.8346, 0.0551], ["Si", 0.0005, 0.3343, 0.0542], ["C", 0.1667, 0.5, 0.0685], ["C", 0.3333, 0.8333, 0.0685], ["C", 0.1667, 1.0, 0.0685], ["C", 0.3333, 0.3333, 0.0685], ["C", 0.5, 0.6667, 0.0685], ["C", 0.5, 0.1667, 0.0685], ["C", 0.6667, 0.5, 0.0685], ["C", 0.8333, 0.8333, 0.0685], ["C", 0.6667, 1.0, 0.0685], ["C", 0.8333, 0.3333, 0.0685], ["C", 0.0, 0.6667, 0.0685], ["C", 0.0, 0.1667, 0.0685], ["Si", 0.1667, 0.5, 0.1097], ["Si", 0.3333, 0.8333, 0.1097], ["Si", 0.1667, 1.0, 0.1097], ["Si", 0.3333, 0.3333, 0.1097], ["Si", 0.5, 0.6667, 0.1097], ["Si", 0.5, 0.1667, 0.1097], ["Si", 0.6667, 0.5, 0.1097], ["Si", 0.8333, 0.8333, 0.1097], ["Si", 0.6667, 1.0, 0.1097], ["Si", 0.8333, 0.3333, 0.1097], ["Si", 0.0, 0.6667, 0.1097], ["Si", 0.0, 0.1667, 0.1097], ["C", 0.1667, 0.6667, 0.1235], ["C", 0.3333, 0.0, 0.1235], ["C", 0.1667, 0.1667, 0.1235], ["C", 0.3333, 0.5, 0.1235], ["C", 0.5, 0.8333, 0.1235], ["C", 0.5, 0.3333, 0.1235], ["C", 0.6667, 0.6667, 0.1235], ["C", 0.8333, 0.0, 0.1235], ["C", 0.6667, 0.1667, 0.1235], ["C", 0.8333, 0.5, 0.1235], ["C", 0.0, 0.8333, 0.1235], ["C", 0.0, 0.3333, 0.1235], ["Si", 0.1667, 0.6667, 0.1646], ["Si", 0.3333, 0.0, 0.1646], ["Si", 0.1667, 0.1667, 0.1646], ["Si", 0.3333, 0.5, 0.1646], ["Si", 0.5, 0.8333, 0.1646], ["Si", 0.5, 0.3333, 0.1646], ["Si", 0.6667, 0.6667, 0.1646], ["Si", 0.8333, 0.0, 0.1646], ["Si", 0.6667, 0.1667, 0.1646], ["Si", 0.8333, 0.5, 0.1646], ["Si", 0.0, 0.8333, 0.1646], ["Si", 0.0, 0.3333, 0.1646], ["C", 1.0, 0.5, 0.1782], ["C", 0.1667, 0.8333, 0.1782], ["C", 0.0, 0.0, 0.1782], ["C", 0.1667, 0.3333, 0.1782], ["C", 0.3333, 0.6667, 0.1782], ["C", 0.3333, 0.1667, 0.1782], ["C", 0.5, 0.5, 0.1782], ["C", 0.6667, 0.8333, 0.1782], ["C", 0.5, 1.0, 0.1782], ["C", 0.6667, 0.3333, 0.1782], ["C", 0.8333, 0.6667, 0.1782], ["C", 0.8333, 0.1667, 0.1782], ["Si", 1.0, 0.5, 0.2195], ["Si", 0.1667, 0.8333, 0.2195], ["Si", 0.0, 0.0, 0.2195], ["Si", 0.1667, 0.3333, 0.2195], ["Si", 0.3333, 0.6667, 0.2195], ["Si", 0.3333, 0.1667, 0.2195], ["Si", 0.5, 0.5, 0.2195], ["Si", 0.6667, 0.8333, 0.2195], ["Si", 0.5, 1.0, 0.2195], ["Si", 0.6667, 0.3333, 0.2195], ["Si", 0.8333, 0.6667, 0.2195], ["Si", 0.8333, 0.1667, 0.2195], ["C", 0.1667, 0.6667, 0.2332], ["C", 0.3333, 0.0, 0.2332], ["C", 0.1667, 0.1667, 0.2332], ["C", 0.3333, 0.5, 0.2332], ["C", 0.5, 0.8333, 0.2332], ["C", 0.5, 0.3333, 0.2332], ["C", 0.6667, 0.6667, 0.2332], ["C", 0.8333, 0.0, 0.2332], ["C", 0.6667, 0.1667, 0.2332], ["C", 0.8333, 0.5, 0.2332], ["C", 0.0, 0.8333, 0.2332], ["C", 0.0, 0.3333, 0.2332], ["H", 0.1667, 0.6667, 0.2565], ["H", 0.3333, 0.0, 0.2565], ["H", 0.1667, 0.1667, 0.2565], ["H", 0.3333, 0.5, 0.2565], ["H", 0.5, 0.8333, 0.2565], ["H", 0.5, 0.3333, 0.2565], ["H", 0.6667, 0.6667, 0.2565], ["H", 0.8333, 0.0, 0.2565], ["H", 0.6667, 0.1667, 0.2565], ["H", 0.8333, 0.5, 0.2565], ["H", 0.0, 0.8333, 0.2565], ["H", 0.0, 0.3333, 0.2565], ["Ta", 0.0789, 0.0162, 0.8872], ["Ta", 0.6641, 0.6403, 0.9402], ["O", 0.6768, 0.3314, 0.6329], ["O", 0.3712, 0.2869, 0.7406], ["Ta", 0.5098, 0.1408, 0.9345], ["O", 0.5046, 0.5039, 0.6331], ["O", 0.1189, 0.8874, 0.9068], ["O", 0.1194, 0.6523, 0.7849], ["Mg", 0.8397, 0.3327, 0.9427], ["Ta", 0.9949, 0.6733, 0.6604], ["Ta", 0.0236, 0.6908, 0.9374], ["O", 0.4684, 0.5935, 0.774], ["Ta", 0.1928, 0.5366, 0.7029], ["Mg", 0.817, 0.6284, 0.7149], ["Mg", 0.5033, 0.1796, 0.6563], ["N", 0.1567, 0.1796, 0.917], ["N", 0.2488, 0.1758, 0.8045], ["N", 0.4853, 0.9876, 0.9086], ["Ta", 0.8969, 0.5464, 0.7713], ["O", 0.6767, 0.7702, 0.8279], ["O", 0.1603, 0.6691, 0.6802], ["O", 0.1467, 0.4118, 0.7371], ["O", 0.9855, 0.3218, 0.9154], ["O", 0.1079, 0.5949, 0.8482], ["Mg", 0.1901, 0.7909, 0.7471], ["O", 0.3572, 0.1809, 0.964], ["O", 0.168, 0.3876, 0.7976], ["O", 0.0411, 0.265, 0.8512], ["O", 0.5244, 0.2111, 0.8401], ["N", 0.6627, 0.5539, 0.8612], ["O", 0.1488, 0.66, 0.9128], ["O", 0.5451, 0.447, 0.8069], ["Mg", 0.6136, 0.1616, 0.8754], ["O", 0.981, 0.5065, 0.6325], ["O", 0.2759, 0.681, 0.7325], ["N", 0.8485, 0.5115, 0.6834], ["O", 0.8458, 0.1835, 0.6335], ["N", 0.503, 0.5003, 0.9637], ["N", 0.9947, 0.5264, 0.9609], ["Mg", 0.3417, 0.8227, 0.6579], ["O", 0.6737, 0.6493, 0.6881], ["Ta", 0.497, 0.6248, 0.8145], ["Mg", 0.2681, 0.5703, 0.7692], ["Mg", 0.4765, 0.5379, 0.8841], ["N", 0.6722, 0.1772, 0.6806], ["N", 0.0132, 0.3544, 0.6835], ["O", 0.8813, 0.3683, 0.7712], ["Ta", 0.83, 0.3468, 0.6645], ["O", 0.5076, 0.0045, 0.6334], ["O", 0.3351, 0.6728, 0.6332], ["Ta", 0.9824, 0.1476, 0.9332], ["Ta", 0.3536, 0.3335, 0.9334], ["O", 0.8386, 0.6334, 0.9167], ["O", 0.3344, 0.0246, 0.6821], ["Mg", 0.1805, 0.5102, 0.9358], ["O", 0.611, 0.7278, 0.908], ["O", 0.1581, 0.1641, 0.6842], ["O", 0.9437, 0.8861, 0.8577], ["O", 0.7229, 0.5199, 0.7532], ["Mg", 0.3903, 0.151, 0.7167], ["Ta", 0.6618, 0.9996, 0.6654], ["Mg", 0.7202, 0.4571, 0.8948], ["Ta", 0.2036, 0.3043, 0.8306], ["O", 0.406, 0.204, 0.9116], ["O", 0.3182, 0.4676, 0.9126], ["O", 0.784, 0.3661, 0.8606], ["O", 0.8461, 0.5852, 0.8111], ["O", 0.8467, 0.6828, 0.6329], ["N", 0.2273, 0.1425, 0.8597], ["O", 0.2514, 0.931, 0.8013], ["Ta", 0.5037, 0.4981, 0.6735], ["O", 0.1493, 0.8337, 0.9647], ["O", 0.4927, 0.3288, 0.684], ["O", 0.3406, 0.4996, 0.6905], ["O", 0.148, 0.3125, 0.6323], ["N", 0.8429, 0.0224, 0.6794], ["O", 0.844, 0.172, 0.9637], ["Mg", 0.2777, 0.8514, 0.8938], ["O", 0.0133, 0.0113, 0.6338], ["O", 0.981, 0.8778, 0.7857], ["O", 0.6868, 0.2707, 0.9127], ["O", 0.369, 0.4799, 0.8455], ["Mg", 0.7525, 0.8009, 0.8751], ["N", 0.3814, 0.7167, 0.815], ["Ta", 0.6794, 0.4398, 0.834], ["O", 0.9883, 0.0207, 0.9642], ["Mg", 0.5154, 0.4382, 0.7638], ["O", 0.3375, 0.6748, 0.962], ["O", 0.2373, 0.9904, 0.7428], ["O", 0.8887, 0.9995, 0.9039], ["Mg", 0.0118, 0.2884, 0.7675], ["O", 0.9885, 0.6595, 0.738], ["Mg", 0.8186, 0.8304, 0.6607], ["Ta", 0.0124, 0.1918, 0.6639], ["O", 0.3279, 0.1547, 0.6329], ["O", 0.5059, 0.8559, 0.6835], ["Mg", 0.196, 0.2629, 0.724], ["O", 0.1765, 0.3366, 0.9625], ["N", 0.0045, 0.835, 0.6814], ["O", 0.6594, 0.3064, 0.9647], ["O", 0.8334, 0.6837, 0.9664], ["Mg", 0.5081, 0.8426, 0.9399], ["Ta", 0.2209, 0.7383, 0.8222], ["Mg", 0.8706, 0.7887, 0.82], ["O", 0.5571, 0.4629, 0.9149], ["Mg", 0.9906, 0.4032, 0.8694], ["O", 0.2906, 0.9018, 0.8526], ["Ta", 0.1676, 0.9952, 0.6617], ["Ta", 0.3224, 0.0832, 0.8321], ["N", 0.1659, 0.8436, 0.6348], ["Ta", 0.1444, 0.0394, 0.7725], ["O", 0.6791, 0.8545, 0.6338], ["O", 0.5014, 0.0007, 0.9656], ["O", 0.657, 0.8088, 0.9632], ["O", 0.0566, 0.1358, 0.7549]]}, "structure_after_r2scan": {"lattice_angstrom": [[9.228, 5.328, 0.0], [-9.228, 5.328, 0.0], [0.0, 0.0, 45.892]], "sites_fractional": [["Si", 0.9993, 0.5011, 0.5966], ["Si", 0.1678, 0.8326, 0.5971], ["Si", 0.0029, 0.0013, 0.5967], ["Si", 0.1653, 0.3306, 0.5973], ["Si", 0.3334, 0.6655, 0.5987], ["Si", 0.3318, 0.1638, 0.5969], ["Si", 0.4999, 0.4994, 0.597], ["Si", 0.6665, 0.8354, 0.5979], ["Si", 0.5013, 0.9982, 0.5969], ["Si", 0.6693, 0.3333, 0.597], ["Si", 0.8346, 0.6679, 0.597], ["Si", 0.836, 0.1691, 0.5965], ["C", 0.1668, 0.666, 0.5836], ["C", 0.335, 0.9992, 0.5834], ["C", 0.1677, 0.1661, 0.583], ["C", 0.333, 0.4982, 0.5843], ["C", 0.5006, 0.8326, 0.5835], ["C", 0.5006, 0.3323, 0.5843], ["C", 0.667, 0.6677, 0.5844], ["C", 0.8354, 0.0013, 0.584], ["C", 0.6681, 0.1662, 0.5835], ["C", 0.8327, 0.5009, 0.5832], ["C", 0.0008, 0.8341, 0.5834], ["C", 0.0009, 0.3351, 0.5834], ["Si", 0.1667, 0.6666, 0.5426], ["Si", 0.3335, 0.9994, 0.5424], ["Si", 0.1669, 0.1664, 0.5422], ["Si", 0.3331, 0.4996, 0.5428], ["Si", 0.5, 0.8331, 0.5426], ["Si", 0.4999, 0.333, 0.5426], ["Si", 0.6666, 0.667, 0.5427], ["Si", 0.8336, 0.0002, 0.5425], ["Si", 0.6669, 0.1663, 0.5423], ["Si", 0.8331, 0.5002, 0.5422], ["Si", 0.0002, 0.8335, 0.5423], ["Si", 0.0002, 0.3338, 0.5423], ["C", 0.1667, 0.5, 0.5287], ["C", 0.3333, 0.8333, 0.5287], ["C", 0.1667, 1.0, 0.5287], ["C", 0.3333, 0.3333, 0.5287], ["C", 0.5, 0.6667, 0.5287], ["C", 0.5, 0.1667, 0.5287], ["C", 0.6667, 0.5, 0.5287], ["C", 0.8333, 0.8333, 0.5287], ["C", 0.6667, 1.0, 0.5287], ["C", 0.8333, 0.3333, 0.5287], ["C", 0.0, 0.6667, 0.5287], ["C", 0.0, 0.1667, 0.5287], ["Si", 0.1667, 0.5, 0.4874], ["Si", 0.3333, 0.8333, 0.4874], ["Si", 0.1667, 1.0, 0.4874], ["Si", 0.3333, 0.3333, 0.4874], ["Si", 0.5, 0.6667, 0.4874], ["Si", 0.5, 0.1667, 0.4874], ["Si", 0.6667, 0.5, 0.4874], ["Si", 0.8333, 0.8333, 0.4874], ["Si", 0.6667, 1.0, 0.4874], ["Si", 0.8333, 0.3333, 0.4874], ["Si", 0.0, 0.6667, 0.4874], ["Si", 0.0, 0.1667, 0.4874], ["C", 0.1667, 0.6667, 0.4737], ["C", 0.3333, 0.0, 0.4737], ["C", 0.1667, 0.1667, 0.4737], ["C", 0.3333, 0.5, 0.4737], ["C", 0.5, 0.8333, 0.4737], ["C", 0.5, 0.3333, 0.4737], ["C", 0.6667, 0.6667, 0.4737], ["C", 0.8333, 0.0, 0.4737], ["C", 0.6667, 0.1667, 0.4737], ["C", 0.8333, 0.5, 0.4737], ["C", 0.0, 0.8333, 0.4737], ["C", 0.0, 0.3333, 0.4737], ["Si", 0.1667, 0.6667, 0.4325], ["Si", 0.3333, 0.0, 0.4325], ["Si", 0.1667, 0.1667, 0.4325], ["Si", 0.3333, 0.5, 0.4325], ["Si", 0.5, 0.8333, 0.4325], ["Si", 0.5, 0.3333, 0.4325], ["Si", 0.6667, 0.6667, 0.4325], ["Si", 0.8333, 0.0, 0.4325], ["Si", 0.6667, 0.1667, 0.4325], ["Si", 0.8333, 0.5, 0.4325], ["Si", 0.0, 0.8333, 0.4325], ["Si", 0.0, 0.3333, 0.4325], ["C", 1.0, 0.5, 0.419], ["C", 0.1667, 0.8333, 0.419], ["C", 0.0, 0.0, 0.419], ["C", 0.1667, 0.3333, 0.419], ["C", 0.3333, 0.6667, 0.419], ["C", 0.3333, 0.1667, 0.419], ["C", 0.5, 0.5, 0.419], ["C", 0.6667, 0.8333, 0.419], ["C", 0.5, 1.0, 0.419], ["C", 0.6667, 0.3333, 0.419], ["C", 0.8333, 0.6667, 0.419], ["C", 0.8333, 0.1667, 0.419], ["Si", 1.0, 0.5, 0.3777], ["Si", 0.1667, 0.8333, 0.3777], ["Si", 0.0, 0.0, 0.3777], ["Si", 0.1667, 0.3333, 0.3777], ["Si", 0.3333, 0.6667, 0.3777], ["Si", 0.3333, 0.1667, 0.3777], ["Si", 0.5, 0.5, 0.3777], ["Si", 0.6667, 0.8333, 0.3777], ["Si", 0.5, 1.0, 0.3777], ["Si", 0.6667, 0.3333, 0.3777], ["Si", 0.8333, 0.6667, 0.3777], ["Si", 0.8333, 0.1667, 0.3777], ["C", 0.1667, 0.6667, 0.3639], ["C", 0.3333, 0.0, 0.3639], ["C", 0.1667, 0.1667, 0.3639], ["C", 0.3333, 0.5, 0.3639], ["C", 0.5, 0.8333, 0.3639], ["C", 0.5, 0.3333, 0.3639], ["C", 0.6667, 0.6667, 0.3639], ["C", 0.8333, 0.0, 0.3639], ["C", 0.6667, 0.1667, 0.3639], ["C", 0.8333, 0.5, 0.3639], ["C", 0.0, 0.8333, 0.3639], ["C", 0.0, 0.3333, 0.3639], ["H", 0.1667, 0.6667, 0.3406], ["H", 0.3333, 0.0, 0.3406], ["H", 0.1667, 0.1667, 0.3406], ["H", 0.3333, 0.5, 0.3406], ["H", 0.5, 0.8333, 0.3406], ["H", 0.5, 0.3333, 0.3406], ["H", 0.6667, 0.6667, 0.3406], ["H", 0.8333, 0.0, 0.3406], ["H", 0.6667, 0.1667, 0.3406], ["H", 0.8333, 0.5, 0.3406], ["H", 0.0, 0.8333, 0.3406], ["H", 0.0, 0.3333, 0.3406], ["Si", 0.9981, 0.5048, 0.9985], ["Si", 0.1643, 0.8342, 0.0004], ["Si", 0.998, 0.0023, 0.9995], ["Si", 0.1681, 0.3339, 0.999], ["Si", 0.3326, 0.6672, 0.9979], ["Si", 0.3356, 0.1678, 1.0], ["Si", 0.4969, 0.4978, 0.0013], ["Si", 0.6643, 0.8291, 0.0], ["Si", 0.5, 0.9991, 0.0015], ["Si", 0.6634, 0.3281, 0.0002], ["Si", 0.8315, 0.6674, 0.0021], ["Si", 0.8332, 0.1646, 0.9998], ["C", 0.1665, 0.6678, 0.0128], ["C", 0.3322, 0.9998, 0.0134], ["C", 0.1674, 0.1672, 0.0129], ["C", 0.3309, 0.5006, 0.0134], ["C", 0.4989, 0.8314, 0.0132], ["C", 0.4999, 0.3323, 0.0143], ["C", 0.6646, 0.6653, 0.0146], ["C", 0.8303, 0.9977, 0.0134], ["C", 0.6675, 0.165, 0.0142], ["C", 0.8304, 0.4985, 0.0134], ["C", 0.999, 0.8356, 0.0138], ["C", 0.0003, 0.3355, 0.012], ["Si", 0.1667, 0.6664, 0.0543], ["Si", 0.3328, 0.9999, 0.0549], ["Si", 0.167, 0.1669, 0.0545], ["Si", 0.3323, 0.5001, 0.0546], ["Si", 0.4997, 0.8325, 0.0547], ["Si", 0.5, 0.333, 0.0551], ["Si", 0.6661, 0.6664, 0.0553], ["Si", 0.8323, 0.9993, 0.0547], ["Si", 0.6672, 0.1663, 0.055], ["Si", 0.8327, 0.4992, 0.0548], ["Si", 1.0, 0.8342, 0.055], ["Si", 0.0004, 0.3342, 0.0541], ["C", 0.1667, 0.5, 0.0685], ["C", 0.3333, 0.8333, 0.0685], ["C", 0.1667, 1.0, 0.0685], ["C", 0.3333, 0.3333, 0.0685], ["C", 0.5, 0.6667, 0.0685], ["C", 0.5, 0.1667, 0.0685], ["C", 0.6667, 0.5, 0.0685], ["C", 0.8333, 0.8333, 0.0685], ["C", 0.6667, 1.0, 0.0685], ["C", 0.8333, 0.3333, 0.0685], ["C", 0.0, 0.6667, 0.0685], ["C", 0.0, 0.1667, 0.0685], ["Si", 0.1667, 0.5, 0.1097], ["Si", 0.3333, 0.8333, 0.1097], ["Si", 0.1667, 1.0, 0.1097], ["Si", 0.3333, 0.3333, 0.1097], ["Si", 0.5, 0.6667, 0.1097], ["Si", 0.5, 0.1667, 0.1097], ["Si", 0.6667, 0.5, 0.1097], ["Si", 0.8333, 0.8333, 0.1097], ["Si", 0.6667, 1.0, 0.1097], ["Si", 0.8333, 0.3333, 0.1097], ["Si", 0.0, 0.6667, 0.1097], ["Si", 0.0, 0.1667, 0.1097], ["C", 0.1667, 0.6667, 0.1235], ["C", 0.3333, 0.0, 0.1235], ["C", 0.1667, 0.1667, 0.1235], ["C", 0.3333, 0.5, 0.1235], ["C", 0.5, 0.8333, 0.1235], ["C", 0.5, 0.3333, 0.1235], ["C", 0.6667, 0.6667, 0.1235], ["C", 0.8333, 0.0, 0.1235], ["C", 0.6667, 0.1667, 0.1235], ["C", 0.8333, 0.5, 0.1235], ["C", 0.0, 0.8333, 0.1235], ["C", 0.0, 0.3333, 0.1235], ["Si", 0.1667, 0.6667, 0.1646], ["Si", 0.3333, 0.0, 0.1646], ["Si", 0.1667, 0.1667, 0.1646], ["Si", 0.3333, 0.5, 0.1646], ["Si", 0.5, 0.8333, 0.1646], ["Si", 0.5, 0.3333, 0.1646], ["Si", 0.6667, 0.6667, 0.1646], ["Si", 0.8333, 0.0, 0.1646], ["Si", 0.6667, 0.1667, 0.1646], ["Si", 0.8333, 0.5, 0.1646], ["Si", 0.0, 0.8333, 0.1646], ["Si", 0.0, 0.3333, 0.1646], ["C", 1.0, 0.5, 0.1782], ["C", 0.1667, 0.8333, 0.1782], ["C", 0.0, 0.0, 0.1782], ["C", 0.1667, 0.3333, 0.1782], ["C", 0.3333, 0.6667, 0.1782], ["C", 0.3333, 0.1667, 0.1782], ["C", 0.5, 0.5, 0.1782], ["C", 0.6667, 0.8333, 0.1782], ["C", 0.5, 1.0, 0.1782], ["C", 0.6667, 0.3333, 0.1782], ["C", 0.8333, 0.6667, 0.1782], ["C", 0.8333, 0.1667, 0.1782], ["Si", 1.0, 0.5, 0.2195], ["Si", 0.1667, 0.8333, 0.2195], ["Si", 0.0, 0.0, 0.2195], ["Si", 0.1667, 0.3333, 0.2195], ["Si", 0.3333, 0.6667, 0.2195], ["Si", 0.3333, 0.1667, 0.2195], ["Si", 0.5, 0.5, 0.2195], ["Si", 0.6667, 0.8333, 0.2195], ["Si", 0.5, 1.0, 0.2195], ["Si", 0.6667, 0.3333, 0.2195], ["Si", 0.8333, 0.6667, 0.2195], ["Si", 0.8333, 0.1667, 0.2195], ["C", 0.1667, 0.6667, 0.2332], ["C", 0.3333, 0.0, 0.2332], ["C", 0.1667, 0.1667, 0.2332], ["C", 0.3333, 0.5, 0.2332], ["C", 0.5, 0.8333, 0.2332], ["C", 0.5, 0.3333, 0.2332], ["C", 0.6667, 0.6667, 0.2332], ["C", 0.8333, 0.0, 0.2332], ["C", 0.6667, 0.1667, 0.2332], ["C", 0.8333, 0.5, 0.2332], ["C", 0.0, 0.8333, 0.2332], ["C", 0.0, 0.3333, 0.2332], ["H", 0.1667, 0.6667, 0.2565], ["H", 0.3333, 0.0, 0.2565], ["H", 0.1667, 0.1667, 0.2565], ["H", 0.3333, 0.5, 0.2565], ["H", 0.5, 0.8333, 0.2565], ["H", 0.5, 0.3333, 0.2565], ["H", 0.6667, 0.6667, 0.2565], ["H", 0.8333, 0.0, 0.2565], ["H", 0.6667, 0.1667, 0.2565], ["H", 0.8333, 0.5, 0.2565], ["H", 0.0, 0.8333, 0.2565], ["H", 0.0, 0.3333, 0.2565], ["Ta", 0.0836, 0.0184, 0.8856], ["Ta", 0.6572, 0.6356, 0.9417], ["O", 0.6739, 0.3252, 0.6327], ["O", 0.3545, 0.2481, 0.7425], ["Ta", 0.5091, 0.1366, 0.9343], ["O", 0.5039, 0.4979, 0.6333], ["O", 0.1199, 0.889, 0.9061], ["O", 0.1145, 0.633, 0.7855], ["Mg", 0.8404, 0.3272, 0.9428], ["Ta", 0.9929, 0.6665, 0.6605], ["Ta", 0.024, 0.6899, 0.9373], ["O", 0.4523, 0.5532, 0.7716], ["Ta", 0.1844, 0.5216, 0.7032], ["Mg", 0.8082, 0.6088, 0.7153], ["Mg", 0.4999, 0.1733, 0.6556], ["N", 0.1597, 0.1789, 0.9164], ["N", 0.2566, 0.1614, 0.8038], ["N", 0.4844, 0.9833, 0.9087], ["Ta", 0.8922, 0.5247, 0.7712], ["O", 0.6815, 0.75, 0.8157], ["O", 0.1578, 0.6591, 0.6808], ["O", 0.1365, 0.391, 0.737], ["O", 0.9868, 0.3173, 0.9157], ["O", 0.1168, 0.5786, 0.8484], ["Mg", 0.1852, 0.7698, 0.7484], ["O", 0.3549, 0.1781, 0.964], ["O", 0.1585, 0.3599, 0.7982], ["O", 0.047, 0.2427, 0.8537], ["O", 0.5335, 0.1969, 0.8398], ["N", 0.6679, 0.5469, 0.8613], ["O", 0.1482, 0.6591, 0.913], ["O", 0.5462, 0.4247, 0.807], ["Mg", 0.6226, 0.1538, 0.8755], ["O", 0.9799, 0.5008, 0.6324], ["O", 0.2706, 0.661, 0.7335], ["N", 0.8457, 0.5029, 0.6832], ["O", 0.8421, 0.1759, 0.6333], ["N", 0.4958, 0.4955, 0.9641], ["N", 0.9931, 0.5248, 0.9606], ["Mg", 0.337, 0.8156, 0.6581], ["O", 0.6691, 0.6394, 0.6888], ["Ta", 0.498, 0.6017, 0.8107], ["Mg", 0.2587, 0.5448, 0.7692], ["Mg", 0.4795, 0.5341, 0.8831], ["N", 0.6682, 0.1699, 0.6808], ["N", 0.0075, 0.3427, 0.6832], ["O", 0.8774, 0.3472, 0.772], ["Ta", 0.8252, 0.3382, 0.6641], ["O", 0.5061, 0.9999, 0.6332], ["O", 0.3343, 0.669, 0.6331], ["Ta", 0.9843, 0.1425, 0.9333], ["Ta", 0.3541, 0.3307, 0.9332], ["O", 0.8424, 0.6435, 0.9142], ["O", 0.3325, 0.0151, 0.6808], ["Mg", 0.1805, 0.5064, 0.9358], ["O", 0.6149, 0.7202, 0.9083], ["O", 0.152, 0.1544, 0.6834], ["O", 0.9436, 0.8771, 0.8575], ["O", 0.7151, 0.4913, 0.7533], ["Mg", 0.3933, 0.1305, 0.7162], ["Ta", 0.6573, 0.9911, 0.6649], ["Mg", 0.7212, 0.4501, 0.8956], ["Ta", 0.2066, 0.286, 0.8311], ["O", 0.4076, 0.2026, 0.9115], ["O", 0.3212, 0.4665, 0.9124], ["O", 0.7898, 0.3581, 0.8612], ["O", 0.8474, 0.5723, 0.8109], ["O", 0.8444, 0.6765, 0.6331], ["N", 0.2365, 0.1303, 0.8586], ["O", 0.2755, 0.9211, 0.7998], ["Ta", 0.4996, 0.4902, 0.6736], ["O", 0.1486, 0.8318, 0.9644], ["O", 0.488, 0.3216, 0.685], ["O", 0.3349, 0.4864, 0.6914], ["O", 0.1461, 0.3079, 0.6322], ["N", 0.8382, 0.014, 0.6792], ["O", 0.8429, 0.167, 0.9637], ["Mg", 0.2763, 0.849, 0.8933], ["O", 0.0109, 0.0057, 0.6334], ["O", 0.0032, 0.8697, 0.7852], ["O", 0.6878, 0.2645, 0.9129], ["O", 0.3716, 0.4633, 0.8445], ["Mg", 0.7852, 0.7577, 0.8832], ["N", 0.3796, 0.6929, 0.8128], ["Ta", 0.6852, 0.4301, 0.8343], ["O", 0.9905, 0.0171, 0.9643], ["Mg", 0.507, 0.4037, 0.7639], ["O", 0.3357, 0.6718, 0.9622], ["O", 0.2429, 0.9683, 0.7414], ["O", 0.8929, 0.9937, 0.9051], ["Mg", 0.0042, 0.2628, 0.7671], ["O", 0.9829, 0.639, 0.7383], ["Mg", 0.8147, 0.8213, 0.6605], ["Ta", 0.0073, 0.1825, 0.663], ["O", 0.3253, 0.1502, 0.6327], ["O", 0.5031, 0.8485, 0.6835], ["Mg", 0.1934, 0.249, 0.7229], ["O", 0.175, 0.3333, 0.9625], ["N", 0.0036, 0.8289, 0.6813], ["O", 0.6602, 0.305, 0.9647], ["O", 0.8297, 0.6759, 0.9659], ["Mg", 0.5048, 0.8398, 0.9404], ["Ta", 0.225, 0.7212, 0.8215], ["Mg", 0.8782, 0.7856, 0.8183], ["O", 0.5598, 0.4597, 0.9158], ["Mg", 0.9969, 0.3891, 0.8693], ["O", 0.289, 0.8849, 0.852], ["Ta", 0.1647, 0.988, 0.6609], ["Ta", 0.3321, 0.0676, 0.8305], ["N", 0.1619, 0.8347, 0.6347], ["Ta", 0.1592, 0.0339, 0.77], ["O", 0.6761, 0.8488, 0.6336], ["O", 0.5006, 0.9977, 0.9657], ["O", 0.6532, 0.8056, 0.9636], ["O", 0.0559, 0.1163, 0.7537]]}, "definitions": "The barrier for holes is the channel's valence edge less the insulator's, and that for electrons is the insulator's conduction edge less the channel's. By our own rule, the glass's valence edge passes over one filled level for every 20 anions, which in oxides usually puts it 0.2 to 0.7 eV under the highest, and with nitrogen can put it further. Its conduction edge passes over up to as many empty levels that are spread over fewer than ten atoms.", "run_times": ["r²SCAN and HSE06 on the channel's crystal (8 atoms): 8 s on 16 vCPUs (Intel Xeon).", "melt, quench and vibrations of the glass with PET-MAD, 6 runs (109 atoms): 1,885 to 2,444 s each on 4 vCPUs (AMD EPYC).", "r²SCAN relaxation of the glass in the DFT code, 6 runs (109 atoms): 265 to 553 s each on 16 vCPUs (Intel Xeon).", "levels of the glass in the DFT code, once with HSE06 and twice with dielectric-dependent PBE0, 6 runs (109 atoms): 301 to 1,048 s each on 16 vCPUs (Intel Xeon).", "melt and quench of the insulator on the channel with PET-MAD, 10 runs (283 atoms): 1,303 to 3,992 s each on 16 vCPUs (AMD EPYC).", "r²SCAN relaxation of the stack in the DFT code, 10 runs (379 atoms): 223 to 575 s each on 16 vCPUs (Intel Xeon)."]}